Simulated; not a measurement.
{"formula": "Sr2SmSbO6", "space_group": "P2_1/c", "property": "point defect", "of": {"defect": "Pm on Sm's site"}, "method": {"name": "HSE06 supercell at one k-point, with the atoms held where r²SCAN left them after a search in PBEsol, and corrected for its size, with the 4f electrons of Pm held in the core, as many as Pm³⁺ has", "program": "VASP 6.6.1, with our DFT code for the band gap and the permittivities, and pydefect 0.10.1 for the correction", "known_error": "This sort of defect wasn't checked systematically, but donors' levels deeper than 0.1 eV were 0.3 eV from measured ones on average, and anion vacancies' 0.5 eV; any level at which the 4f shell of Pm gains or loses an electron is missing, and so is any charge that needs one."}, "notes": ["Charges from +4 to −2 were calculated, in a supercell of 80 atoms whose images lie 11.7 Å apart. There, at one mean-value k-point, away from Γ, VASP relaxed 22 defect structures with PBEsol, and then, with r²SCAN, the best at each charge that the defect held. A relaxation stops, often at its first step in the second functional, once it is predicted to gain under 4 meV more in the first or 8 meV in the second, and that gain is counted. One that runs out of steps may have up to 50 meV left. The size correction (after Kumagai and Oba) uses a static permittivity of 15.8 to 18.6 by axis.", "An electron that might trap itself beside it wasn't sought.", "The remaining notes are on the crystal's structure and ground state.", "Sm is calculated as trivalent, with its 4f electrons held in the core, so their moment and levels are left out. Its PAW file is pslibrary's, regenerated with an added f projector that was set by agreement with VASP.", "Sm's empty 4f level may really lie below the conduction band, and narrow the gap.", "The gap in r²SCAN is usually too narrow, unless a real 4f level lies inside it.", "The ground state's values with spin–orbit coupling are our DFT code's without it, plus the changes that VASP finds in r²SCAN, since our DFT code can't add it with our PAW files that hold 4f electrons in the core."], "caution": "Some of these results are doubtful; see the notes after them.", "structure": {"cell": {"a": 5.859, "b": 5.948, "c": 10.159, "beta": 124.89}, "sites": [["Sr", "4e", 0.2602, 0.0388, 0.7503], ["Sm", "2a", 0, 0, 0], ["Sb", "2d", 0.5, 0, 0.5], ["O", "4e", 0.1845, 0.0268, 0.2691], ["O", "4e", 0.2714, 0.6933, 0.0429], ["O", "4e", 0.3582, 0.2276, 0.0473]], "relaxed_in": "r²SCAN", "starting_structure": "a calculated one from the Materials Project"}, "values": {"stable_charges": null, "transition_levels": null}, "ground_state": {"method": "r²SCAN", "program": "our DFT code", "energy_above_hull_meV_per_atom": 0, "magnetic_order_without_4f_moments": "none"}, "notes_on_the_results": {"notes": ["VASP then ran HSE06 on five of the defect's structures and on the perfect cell, with the atoms held. Those are the states that were stable in r²SCAN or might become so, and the hybrid hasn't tested any other charge. The valence-band top is the perfect cell's highest level, moved by r²SCAN's step from its k-point to the true top, and the gap of 5.6 eV is HSE06's by our DFT code. These values leave out spin–orbit coupling, which hardly changes the ground state's gap. The 4f electrons of Sm are held in the core, so any band edge, level or trapping that they would bring is left out.", "Its levels in HSE06 aren't settled, since the study in r²SCAN, with self-interaction taken out, traps a hole on it, and the hybrid binds it less than that study does, and by under 0.6 eV if at all, on a structure from that study.", "Counting from the valence-band top, the study from r²SCAN's energies, in the same gap, has (+1/0) at 0.62 eV; (0/−2) at 5.10 eV. That study's energy at a charge of +1 isn't plain r²SCAN's, whose self-interaction tends to spread a carrier. The trapped hole's energy is taken from its orbital, as calculated in the same structure without that carrier. Not all of that study's levels are settled.", "These further numbers aren't settled. By HSE06's own states, at +2, +1, 0, −1 and −2, the metastable (+1/0) lies 0.25 eV above the valence-band top, (+2/0) lies 0.38 eV above the valence-band top and (0/−2) lies 0.60 eV below the conduction-band bottom.", "The remaining notes are on the crystal's structure and ground state.", "Learned potentials relaxed some other structures of this formula and put them higher, and DFT didn't calculate them, so one may still be lower."]}, "run_times": {"this_property": ["Our DFT code, r²SCAN single point (20 atoms, 36 k-points): 9 s on 4 vCPUs (Intel Xeon).", "Our DFT code, HSE06 single point with band energies (20 atoms, 24 k-points, bands at 3 k-points): 2.2 min on 16 vCPUs (Intel Xeon).", "Our DFT code, r²SCAN single point with band energies (20 atoms, 64 k-points, bands at 4 k-points): 31 s on 4 vCPUs (Intel Xeon).", "Our DFT code, r²SCAN DFPT Γ-point phonons, permittivity and Born charges with their ground state (20 atoms, 36 k-points, 144-point k-mesh for the field's response in a reduced basis): 7.5 min on 16 vCPUs (AMD EPYC).", "pydefect, finite-size charge corrections, 29 runs: 1 to 4 s each on 4 vCPUs (AMD EPYC), summing to 64 s.", "Its runs, timed or not, include those on the perfect crystal, and the semilocal search for the defect's structures."]}}